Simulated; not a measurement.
{"formula": "BaAgAuGeSe4", "space_group": "C2", "property": "band gap under pressure", "method": {"name": "r²SCAN+rVV10, from cells of slightly less and more volume with the shape and atoms relaxed, at 0 K", "program": "dft", "known_error": "In our tests of r²SCAN on nine mostly stiff crystals without moments, the gap's dE/d ln V was on average 1.0 eV from the measured one and its dE/dP 7 meV per GPa, though a soft crystal's error per GPa can be many times that."}, "notes": ["The slopes leave out spin–orbit coupling, which can change them.", "The remaining notes are on the crystal's structure and ground state.", "r²SCAN+rVV10 puts Cu's and Ag's filled d levels too high, so such a compound's gap is typically 0.6 to 1.1 eV too narrow, and can close."], "caution": "Some of these results are doubtful; see the notes after them.", "values": {"gap_slope_with_pressure_meV_per_GPa": null, "gap_slope_with_log_volume_eV": null, "least_direct_gap_slope_with_log_volume_eV": null, "hydrostatic_bulk_modulus_GPa": 32.9}, "structure": {"cell": {"a": 9.983, "b": 8.336, "c": 6.89, "beta": 131.18}, "sites": [["Ag", "2a", 0, 0, 0], ["Ba", "2b", 0, 0.6793, 0.5], ["Au", "2a", 0, 0.3456, 0], ["Ge", "2b", 0, 0.175, 0.5], ["Se", "4c", 0.1827, 0.3394, 0.8778], ["Se", "4c", 0.1869, 0.0111, 0.4899]], "relaxed_in": "r²SCAN+rVV10", "starting_structure": "a calculated one from the Open Quantum Materials Database"}, "ground_state": {"method": "r²SCAN+rVV10", "program": "dft", "energy_above_hull_meV_per_atom": 9, "band_gap_eV": 0.37, "band_gap_with_spin_orbit_eV": 0.36, "magnetic_order": "none"}, "notes_on_the_results": {"notes": ["With 1% less and more volume (steps of 0.01 in ln V), and the shape and atoms relaxed, the pressure changes by +0.34 and −0.32 GPa, which is a bulk modulus of 32.9 GPa. Each 1% of volume changes a by 0.29%, b by 0.41% and c by 0.02%, and the angles too.", "The r²SCAN+rVV10 gap changes by −28 meV when squeezed and by +33 meV when stretched. Those make no single slope. The squeezed side alone gives a dE/d ln V of 2.77 eV and the stretched side 3.25, and neither counts as a result.", "The least direct gap changes by −28 meV when squeezed and by +33 meV when stretched. Those make no single slope. The squeezed side alone gives a dE/d ln V of 2.77 eV and the stretched side 3.25, and neither counts as a result."]}, "run_times": {"this_property": ["r²SCAN+rVV10 relaxation in a fixed cell, 7 runs (8 atoms, 180 k-points): from 15 s (1 step) to 43 s (5 steps) on 16 vCPUs (AMD EPYC), summing to 3.1 min.", "r²SCAN+rVV10 single point with band energies, 3 runs (8 atoms, bands at 59 k-points): from 11 s (96 k-points) to 16 s (5×5×5 k-mesh) on 16 vCPUs (AMD EPYC), summing to 42 s.", "Together these used 61 vCPU-minutes."]}}